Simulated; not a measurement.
{"formula": "Ba3SrAu2", "space_group": "C2/m", "property": "relaxed structure and formation energy", "method": {"name": "r²SCAN+rVV10", "program": "dft", "known_error": "On layered crystals in our tests, it missed measured formation enthalpies by 0.08 eV per atom and volumes by 1.9% on average. Its competing phases and elements may have used any of our builds. Put on one zero, their energies agreed within 0.13 meV per atom in nine of ten, but about one magnetic run in fifty ended in another state."}, "notes": ["A learned potential took the relaxation's first steps, and DFT finished it. No distortion of lower symmetry was looked for, except any that an order of spins or orbitals brings, so the crystal may be unstable against one.", "The values with spin–orbit coupling rest on a further run, with no atom moved and the spins started along c. All the others leave it out.", "The hull is built from a list of measured and predicted phases of these elements, in the same method. Most of those were relaxed by a learned potential and then loosely by DFT, which in a few left the potential's cell as it was.", "In our tests the cohesive energies of 22 transition metals missed by 0.4 eV per atom on average, and a compound carries its elements' errors in proportion.", "The states at the Fermi level are averaged over about 0.1 eV.", "A label such as Ba1 counts that element's sites, in the structure's order.", "The formation energy is relative to bcc Ba, fcc Sr (ferromagnetic in r²SCAN+rVV10, unlike the real metal; the moments lower that metal by about 8 meV per Sr atom) and fcc Au.", "Our list of phases has no other structure of this formula, so none was compared."], "caution": "Some of these results are doubtful; see the notes after them.", "values": {"formation_energy_eV_per_atom": -0.506, "energy_above_hull_meV_per_atom": 30, "cohesive_energy_eV_per_atom": 3.21, "band_gap_eV": 0.0, "states_at_fermi_level_per_eV_per_atom": 0.87, "unenhanced_sommerfeld_coefficient_mJ_per_K2_per_mol_of_atoms": 2.05, "density_g_per_cm3": 5.36, "volume_Å3_per_atom": 46.15, "magnetic_order": "ferromagnetic", "kind_of_order_is_decided_in_this_method": false, "net_moment_μB_per_formula_unit": 0.27, "formation_energy_with_spin_orbit_eV_per_atom": -0.504, "band_gap_with_spin_orbit_eV": 0.0, "dimensions_of_bonding": 2, "is_polar": false, "nearest_neighbours_Å": {"Sr–Au": 3.15, "Ba–Au": 3.2}, "neighbours": {"Ba1": "3 Au (1 at 3.21 and 2 at 3.22 Å)", "Ba2": "3 Au (2 at 3.22 and 1 at 3.30 Å)", "Ba3": "3 Au (1 at 3.20 and 2 at 3.27 Å)", "Sr": "3 Au (2 at 3.15 and 1 at 3.17 Å)", "Au1": "2 Sr at 3.15 Å and 4 Ba (1 at 3.20, 1 at 3.21 and 2 at 3.27 Å)", "Au2": "1 Sr at 3.17 Å and 5 Ba (4 at 3.22 and 1 at 3.30 Å)"}, "lowest_mixture_of_other_formulas": [{"formula": "Ba2Sr3Au4", "space_group": "P2_1/c", "share_of_atoms": 0.415, "formation_energy_eV_per_atom": -0.716, "structure_is_from": "Alexandria"}, {"formula": "Ba3Au2", "space_group": "R-3", "share_of_atoms": 0.372, "formation_energy_eV_per_atom": -0.629, "structure_is_from": "the Materials Project"}, {"formula": "Ba13Sr2", "space_group": "P-1", "share_of_atoms": 0.213, "formation_energy_eV_per_atom": -0.021, "structure_is_from": "Alexandria"}], "energy_above_that_mixture_meV_per_atom": 30}, "structure": {"cell": {"a": 20.11, "b": 4.652, "c": 14.93, "beta": 127.53}, "sites": [["Ba", "4i", 0.0591, 0, 0.1892], ["Ba", "4i", 0.1863, 0, 0.559], ["Ba", "4i", 0.3089, 0, 0.9402], ["Sr", "4i", 0.442, 0, 0.3088], ["Au", "4i", 0.123, 0, 0.8684], ["Au", "4i", 0.3758, 0, 0.6257]], "relaxed_in": "r²SCAN+rVV10", "before_relaxation": {"source": "a calculated one from the Alexandria database", "space_group": "C2/m", "cell": {"a": 20.155, "b": 4.768, "c": 14.993, "beta": 126.43}, "sites": [["Ba", "4i", 0.0601, 0, 0.192], ["Ba", "4i", 0.1854, 0, 0.5579], ["Ba", "4i", 0.3131, 0, 0.9465], ["Sr", "4i", 0.4414, 0, 0.3085], ["Au", "4i", 0.1233, 0, 0.8649], ["Au", "4i", 0.3757, 0, 0.6248]]}}, "notes_on_the_results": {"notes": ["The strongest bonds, judged by their lengths, form layers, and the shortest contact between those is Ba–Ba at 4.60 Å.", "The relaxed crystal is itself among the listed phases, one from Alexandria.", "The magnetic order is undecided, since no order with opposed spins was tried. DFT often gives a metal weak moments that the real one lacks, so this one's may not be real.", "Its states at the Fermi level have no value with spin–orbit coupling, since the ground state and the further runs with it and without it don't all have the same net moment, which may or may not be the coupling's doing.", "The Ba–Ba contact of 4.60 Å isn't counted as a bond, but is at most 5% longer than the bonds in Ba metal, so the crystal's bonding may well be three-dimensional after all."]}, "run_times": {"relaxation_and_ground_state": ["The learned potential PET-MAD, first guess at the structure, which DFT may not use (12 atoms): 9 s on 4 vCPUs (AMD EPYC).", "r²SCAN+rVV10 single point (12 atoms, 20 k-points, spin-polarised): 57 s on 4 vCPUs (AMD EPYC).", "r²SCAN+rVV10 single point, 3 runs (12 atoms, 81 k-points, light settings): from 9 s to 32 s (spin-polarised) on 16 vCPUs (AMD EPYC), summing to 67 s.", "r²SCAN+rVV10 relaxation, 4 runs (12 atoms): from 22 s (81 k-points, 6 steps) to 2.0 min (192 k-points, spin-polarised, 4 steps) on 16 vCPUs (AMD EPYC), summing to 4.1 min.", "r²SCAN+rVV10 single point with band energies (12 atoms, 192 k-points, bands at 147 k-points, spin-polarised): 68 s on 16 vCPUs (AMD EPYC).", "r²SCAN+rVV10 single point with density of states (12 atoms, 48 k-points, 384-point k-mesh for the density of states, spin-polarised): 44 s on 16 vCPUs (AMD EPYC).", "r²SCAN+rVV10+SOC single point with density of states (12 atoms, 48 k-points, 384-point k-mesh for the density of states): 3.1 min on 16 vCPUs (AMD EPYC).", "Together these used 2.8 vCPU-hours."]}}